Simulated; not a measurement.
{"title": "HI turning SH into H₂S, on zinc-blende ZnS(110), with one H₂S for each top Zn, a third of them split into SH and H", "sort": "an anion's removal by an acid", "process": "chemical etching, by neutral molecules or atoms in a vacuum, with no ions, light or solvent", "equation": "*Zn + *SH + HI(g) → *Zn–I + H₂S(g)", "notation": "A star marks an atom that is bound to the rest of the solid, a dot a dangling bond, and (g) one molecule or atom in the gas.", "surface": "zinc-blende ZnS(110), with one H₂S for each top Zn, a third of them split into SH and H.", "molecules": ["HI, hydrogen iodide"], "series": [{"series": "A molecule parts over two of the surface's atoms (the proton's relay: none; the surface: zinc-blende ZnS(110), with one H₂S for each top Zn, a third of them split into SH and H; the atoms to which its halves are drawn: Zn and SH)", "what_changes": "the etchant", "here": "HI"}], "method": {"slab": "The slab was cut from the bulk crystal, with 5 atomic layers and a bare, relaxed back. The lowest 2 are held. The top's arrangement is the lowest in DFT of several that annealing with the learned potential PET-MAD-S proposed. For this record DFT relaxed all but the 24 held atoms of the slab's 78 (Zn₃₀H₁₂S₃₆), in a periodic cell of 11.39 by 10.74 Å at 90° (1.22 nm²) that is 25 Å high.", "dft": "Plane-wave PAW DFT, with a cutoff of 510 eV (around which the plane waves fade out), a 2×2 mesh of k-points shifted from Γ by 0.5 and 0.5 of a step, Gaussian smearing of 0.01 eV and a dipole correction. Each gas is one molecule in a box, at the same cutoff. Structures were converged on r²SCAN+rVV10's own forces, to 0.03 eV/Å unless a doubt says otherwise, by our optimiser, in which a learned potential only chooses the next point. Each energy is then a single point with a search for lower electronic states, magnetic ones included. The values in HSE06-D3(BJ), rev-vdW-DF2, RPBE and ωB97M-V are such single points on r²SCAN+rVV10's structures, and not those methods' own minima or saddles. RPBE has no dispersion term, so can put a state that dispersion binds, as it does a large adsorbed molecule, far too high.", "search": "Paths were searched with the potential PET-MAD (PET-MAD-S 1.6, learned from r²SCAN without spin), with D3(BJ) added. From 8 choices of reacting atoms it relaxed 97 poses with the bonds half made, tried to climb from 9 of them to saddles, and drove the bonds from 10 other starts, and found 12 paths, repeats included. The choices were of these sorts: over two bonded atoms; over two atoms that aren't bonded. 5 of the lowest paths were then tried in DFT. The record gives one that runs downhill from the gas if there is one, and otherwise the lowest, preferring those without side reactions. A lower path, or another reaction altogether, may exist. Any barrier between the gas and the path's start wasn't searched for in DFT. Beside those counts, a second search from 26 new starts, with another learned potential, offered DFT two further paths. The path that is given came from it. The lowest product was also sought by a second search, from new starts. DFT also relaxed another form of the surface before the step, which another step's search on this surface had reached.", "zero_point_terms": "They are harmonic, from the vibrations of 16 atoms at and around the reacting bonds, with all the others held.", "warnings": "The optimiser's points go through the program's interface for dynamics, which can warn of a trajectory's energy whenever the search jumps to an unrelated structure. A real change of electronic state at a given structure shows against its single point, and is then listed as a doubt."}, "known_errors": ["This sort of step hasn't been checked against measurements. Where 17 saddles from the same search were set against experiments, mostly for small molecules on silicon and metals, r²SCAN+rVV10's energy from the gas was off by 0.38 eV on average (70% of their mean size), and too low in 16.", "In a random 44 steps with a whole barrier, a harder search from another seed moved that by a mean 0.04 eV (3%), and lowered no highest saddle by over 0.05 eV, but in two it found only a barrier 0.3 or 0.5 eV (5 or 48%) higher. Of eight with a partial or stray path, it lowered one by 1.05 eV (75% of those barriers' mean). Of 11 with no barrier, it gave a saddle in one. ", "Energies are electronic ones, extrapolated to no smearing, with no zero-point, thermal or entropy terms and no spin–orbit coupling. They hold for this slab and coverage, and the slab's size wasn't varied for this case."], "doubts": ["Some of these results are doubtful; see the notes after them."], "reacting_bonds": {"mechanism_searched": "The molecule's I goes to Zn. Its H goes to SH, which leaves as H₂S.", "site_and_mechanism": "over two atoms that aren't bonded", "bonds_to_form": ["Zn49–I79", "S63–H80"], "bonds_to_break": ["I79–H80"], "bonds_free_to_break_or_stay": ["S63–Zn50"]}, "outcome": "No saddle was found. The path rose to a shallow minimum 0.38 eV above its start. So as far as it was followed, the step needs only the rise to the path's end. The rest of the way to the gas wasn't calculated. Once what leaves is taken away, I79 moves by 2.9 Å and bonds to Zn50. No path with both motions was calculated, and one may rise higher.", "values": [{"quantity": "rise with no saddle", "definition": "The energy of the path's end less that of the path's start. r²SCAN+rVV10 found no saddle on the way. The other methods didn't test for one.", "eV": {"r²SCAN+rVV10": 0.38, "HSE06-D3(BJ)": 0.39, "rev-vdW-DF2": 0.36, "RPBE": 0.4, "ωB97M-V": 0.25}, "agreement": "The slab's 4 methods with dispersion span 0.14 eV, or 37% of r²SCAN+rVV10's value.", "zero_point_term_to_add_eV": {"r²SCAN+rVV10": 0.02}}, {"quantity": "reaction energy"}, {"quantity": "reaction energy to the lowest product found"}, {"quantity": "reaction energy before anything leaves"}, {"quantity": "desorption energy of what leaves", "definition": "The energy of the products apart less that of the path's end. It includes the surface's relaxation afterwards, and no barrier to it was searched for.", "eV": {"r²SCAN+rVV10": -0.46, "HSE06-D3(BJ)": -0.46, "rev-vdW-DF2": -0.45, "RPBE": -0.96, "ωB97M-V": -0.55}, "agreement": "The slab's 4 methods with dispersion agree on the sign, and span 0.10 eV, or 22% of r²SCAN+rVV10's value. RPBE, without dispersion, has the same sign as r²SCAN+rVV10.", "zero_point_term_to_add_eV": {"r²SCAN+rVV10": -0.07}}, {"quantity": "reaction energy, from a lower form of the surface"}], "states": {"about": "All of these are r²SCAN+rVV10's, unless a key names another method. An atom's number is its place in the cell, and a bonded neighbour is any atom within about 1.3 times the sum of the covalent radii, which at a saddle can be a mere contact. Energies count from the surface before the step, with any arriving gas far away. Stiff vibrations are the harmonic ones above 1300 cm⁻¹, of the atoms around the reacting bonds alone. A slab's gap and edges are those of the whole thin slab at its k-points, surface states and underside included, so they aren't the material's own. Those points omit Γ, so they can overstate even the slab's gap, and serve only to compare states. Where a molecule has no bound empty level, its LUMO is a state of its box. The dipole is the whole cell's, and is positive where its positive end is on top.", "in_order": [{"state": "the surface before the step", "is": "a minimum", "lengths_Å": {"S63–Zn50": 2.28}, "stiff_vibrations_per_cm": [2566, 2584, 2604, 2656], "bonded_neighbours_Å": {"Zn49": "S61 2.29, S56 2.29, S43 2.32, S60 2.45", "Zn50": "S59 2.27, S63 2.28, S44 2.35, S55 2.47", "S63": "H64 1.35, Zn50 2.28"}, "bader_charges_e": {"Zn49": 0.95, "Zn50": 0.94, "S63": -0.53}, "gap_eV": {"r²SCAN+rVV10": 3.68, "HSE06-D3(BJ)": 4.38}, "band_edges_from_the_vacuum_eV": {"r²SCAN+rVV10": {"highest_filled": -5.77, "lowest_empty": -2.09}, "HSE06-D3(BJ)": {"highest_filled": -6.24, "lowest_empty": -1.86}}, "dipole_e_Å": 0.5}, {"state": "the arriving gas", "is": "a molecule of HI", "lengths_Å": {"I79–H80": 1.61}, "stiff_vibrations_per_cm": [2322], "bonded_neighbours_Å": {"I79": "H80 1.61", "H80": "I79 1.61"}, "bader_charges_e": {"I79": 0.06, "H80": -0.06}, "homo_lumo_gap_eV": {"r²SCAN+rVV10": 5.62, "HSE06-D3(BJ)": 6.19}}, {"state": "the path's start", "is": "a minimum", "energy_eV": -0.6, "lengths_Å": {"Zn49–I79": 4.5, "S63–H80": 1.41, "I79–H80": 2.3, "S63–Zn50": 2.4}, "stiff_vibrations_per_cm": [1923, 2332, 2393, 2548, 2642], "bonded_neighbours_Å": {"Zn49": "S61 2.27, S56 2.31, S43 2.34, S60 2.43", "Zn50": "S59 2.23, S44 2.30, S63 2.40, S55 2.42", "S63": "H64 1.37, H80 1.41, Zn50 2.40", "I79": "none", "H80": "S63 1.41"}, "bader_charges_e": {"Zn49": 0.95, "Zn50": 0.95, "S63": -0.24, "I79": -0.56, "H80": 0.15, "sum over the atoms from the gas": -0.41}, "gap_eV": {"r²SCAN+rVV10": 3.67, "HSE06-D3(BJ)": 4.27}, "dipole_e_Å": 0.08}, {"state": "the path's end", "is": "a minimum", "energy_eV": -0.22, "lengths_Å": {"Zn49–I79": 2.79, "S63–H80": 1.38, "I79–H80": 2.4, "S63–Zn50": 2.42}, "stiff_vibrations_per_cm": [2195, 2376, 2453, 2662, 2669], "bonded_neighbours_Å": {"Zn49": "S61 2.28, S56 2.32, S60 2.45, I79 2.79", "Zn50": "S59 2.23, S44 2.29, S55 2.39, S63 2.42", "S63": "H64 1.37, H80 1.38, Zn50 2.42", "I79": "Zn49 2.79", "H80": "S63 1.38"}, "bader_charges_e": {"Zn49": 0.95, "Zn50": 0.95, "S63": -0.19, "I79": -0.56, "H80": 0.11}, "gap_eV": {"r²SCAN+rVV10": 3.65, "HSE06-D3(BJ)": 4.35}, "dipole_e_Å": 0.41, "other_bonds_since_the_reactants": "S43–Zn49 parted"}, {"state": "the surface after the step", "is": "a minimum", "lengths_Å": {"Zn49–I79": 4.65}, "stiff_vibrations_per_cm": [2551, 2578, 2663], "bonded_neighbours_Å": {"Zn49": "S61 2.28, S56 2.29, S43 2.34, S60 2.45", "Zn50": "S59 2.28, S44 2.33, S55 2.42, I79 2.59", "I79": "Zn50 2.59"}, "bader_charges_e": {"Zn49": 0.95, "Zn50": 0.92, "I79": -0.53}, "gap_eV": {"r²SCAN+rVV10": 3.68, "HSE06-D3(BJ)": 4.37}, "band_edges_from_the_vacuum_eV": {"r²SCAN+rVV10": {"highest_filled": -5.97, "lowest_empty": -2.29}, "HSE06-D3(BJ)": {"highest_filled": -6.42, "lowest_empty": -2.05}}, "dipole_e_Å": 0.36, "other_bonds_since_the_reactants": "Zn50–I79 formed"}, {"state": "the leaving gas", "is": "a molecule of H₂S", "lengths_Å": {"S63–H80": 1.34}, "stiff_vibrations_per_cm": [2705, 2718], "bonded_neighbours_Å": {"S63": "H64 1.34, H80 1.34", "H80": "S63 1.34"}, "bader_charges_e": {"S63": 0.05, "H80": -0.03}, "homo_lumo_gap_eV": {"r²SCAN+rVV10": 6.18, "HSE06-D3(BJ)": 6.45}}]}, "structures": {"about": "Positions in Å of the reacting groups and the atoms that hold them, with the vacuum along +z. The minima and saddles are r²SCAN+rVV10's. The slab is periodic in its plane, so two bonded atoms may be printed a cell apart.", "the path's start": "S43 3.79 1.34 11.85; S44 3.80 -4.03 11.84; Zn49 3.98 0.10 13.82; Zn50 3.56 -5.42 13.65; S55 5.67 -6.60 13.56; S56 5.70 -1.44 13.83; S59 1.86 -6.84 13.87; S60 1.96 -1.22 13.58; S61 3.98 1.52 15.61; S63 4.10 -4.27 15.69; H64 4.66 -3.18 15.09; I79 1.99 -1.80 17.39; H80 3.09 -3.47 16.26", "the path's end": "S43 3.78 1.23 11.99; S44 3.79 -4.02 11.84; Zn49 3.92 -0.43 14.78; Zn50 3.63 -5.49 13.59; S55 5.74 -6.60 13.50; S56 5.76 -1.57 13.97; S59 1.86 -6.83 13.82; S60 1.95 -1.24 13.56; S61 4.18 1.70 15.54; S63 4.26 -4.52 15.71; H64 4.93 -3.48 15.11; I79 2.79 -1.45 17.13; H80 3.36 -3.61 16.24"}, "notes_on_the_results": {"doubts": ["Its whole H₂S molecules would probably leave at the temperatures of deposition.", "The path's start is a minimum at -0.60 eV in r²SCAN+rVV10, in which I79–H80 parted already. No saddle was located for that, and the path covers only the way on from there.", "What leaves is still bonded at the path's end (Zn50–S63), yet its leaving costs little or nothing. The surface's rearrangement afterwards probably hides that cost, so the desorption energy and the largest rise may be far too low."]}, "run_times": ["search for the step's paths with the learned potential PET-MAD and D3(BJ) (80 atoms): 1,329 s on 16 vCPUs (Intel Xeon).", "starts for a second search with the learned potential PET-MAD and D3(BJ) (80 atoms): 206 s on 8 vCPUs (AMD EPYC).", "searches for saddles and their ends with a learned potential, and not DFT (80 atoms): 33 s on one shared H100.", "single points on a second search's paths with the learned potential PET-MAD and D3(BJ) (80 atoms): 136 s on 4 vCPUs (Intel Xeon).", "r²SCAN+rVV10 relaxation, with the learned potential PET-MAD choosing the steps, 8 runs (77 to 78 atoms): 54 to 324 s each on 16 vCPUs (AMD EPYC, Intel Xeon, Intel Xeon 6975P-C).", "r²SCAN+rVV10 single point, with a search for lower electronic states, 10 runs (77 to 80 atoms): 73 to 377 s each on 16 vCPUs (AMD EPYC, Intel Xeon, Intel Xeon 6975P-C).", "r²SCAN+rVV10 relaxation of a molecule in the DFT code, with the learned potential PET-MAD choosing the steps, 2 runs (2 to 3 atoms): 13 to 25 s each on 8 vCPUs (AMD EPYC).", "r²SCAN+rVV10 single point of a molecule in the DFT code, with a search for lower electronic states, 2 runs (2 to 3 atoms): 13 to 21 s each on 8 vCPUs (AMD EPYC, AMD EPYC 9755).", "r²SCAN+rVV10 search for saddles and their ends in the DFT code, with the learned potential PET-MAD choosing the steps (80 atoms): 2,035 s on 16 vCPUs (AMD EPYC).", "search for the lowest product with the learned potential PET-MAD and D3(BJ) (80 atoms): 284 s on 16 vCPUs (AMD EPYC).", "first guesses at the step's saddles with the learned potential PET-MAD and D3(BJ) (80 atoms): 248 s on 16 vCPUs (AMD EPYC).", "relaxations with a learned potential, and not DFT (77 atoms): 35 s on one shared H100.", "checks of the proposed structures with the learned potential PET-MAD and D3(BJ) (80 atoms): 26 s on 8 vCPUs (AMD EPYC).", "relaxations with the learned potential PET-MAD and D3(BJ) (77 atoms): 31 s on 8 vCPUs (AMD EPYC).", "rev-vdW-DF2 single point, with a search for lower electronic states, 3 runs (77 to 78 atoms): 88 to 118 s each on 16 vCPUs (AMD EPYC 9755, Intel Xeon 6975P-C).", "RPBE single point, with a search for lower electronic states, 3 runs (77 to 78 atoms): 60 to 96 s each on 16 vCPUs (Intel Xeon, Intel Xeon 6975P-C).", "HSE06-D3(BJ) single point, with a search for lower electronic states, 2 runs (77 to 78 atoms): 394 to 1,361 s each on 16 vCPUs (AMD EPYC, Intel Xeon).", "ωB97M-V single point, with a search for lower electronic states, 2 runs (77 to 78 atoms): 1,737 to 4,126 s each on 16 vCPUs (AMD EPYC, Intel Xeon).", "rev-vdW-DF2 single point of a molecule in the DFT code, with a search for lower electronic states, 2 runs (2 to 3 atoms): 8 to 24 s each on 8 vCPUs (AMD EPYC, Intel Xeon).", "RPBE single point of a molecule in the DFT code, with a search for lower electronic states, 2 runs (2 to 3 atoms): 10 to 14 s each on 8 vCPUs (AMD EPYC, AMD EPYC 9755).", "HSE06-D3(BJ) single point of a molecule in the DFT code, with a search for lower electronic states, 2 runs (2 to 3 atoms): 15 to 24 s each on 8 vCPUs (AMD EPYC, AMD EPYC 9755).", "ωB97M-V single point of a molecule in the DFT code, with a search for lower electronic states, 2 runs (2 to 3 atoms): 22 to 76 s each on 8 vCPUs (AMD EPYC, Intel Xeon).", "rev-vdW-DF2 single points on 3 structures in the DFT code, with a search for lower electronic states (80 atoms): 291 s on 16 vCPUs (AMD EPYC 9755).", "RPBE single points on 3 structures in the DFT code, with a search for lower electronic states (80 atoms): 514 s on 16 vCPUs (Intel Xeon).", "HSE06-D3(BJ) single points on 3 structures in the DFT code, with a search for lower electronic states (80 atoms): 55 s on one H100.", "ωB97M-V single points on 3 structures in the DFT code, with a search for lower electronic states (80 atoms): 9,354 s on 16 vCPUs (Intel Xeon).", "r²SCAN+rVV10 force constants by finite differences in the DFT code, 4 runs (77 to 80 atoms): 912 to 1,867 s each on 16 vCPUs (AMD EPYC, AMD EPYC 9755, Intel Xeon).", "r²SCAN+rVV10 force constants by finite differences in the DFT code, 2 runs (2 to 3 atoms): 43 to 54 s each on 8 vCPUs (AMD EPYC 9755, Intel Xeon).", "HSE06-D3(BJ) single point, with a search for lower electronic states (78 atoms): 33 s on one H100.", "ωB97M-V single point, with a search for lower electronic states (78 atoms): 66 s on one H100."]}